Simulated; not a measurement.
{"formula": "Y2CoFeO6", "space_group": "C2/m", "property": "orbital make-up of the electronic states", "method": {"name": "r²SCAN+U (U = 2.3 eV on Co and 2.5 eV on Fe), with Löwdin's projections of the states", "program": "our DFT code", "known_error": "In our tests on eleven compounds of Cr to Ni, VASP's U, which acts on other orbitals than our DFT code's, gave the d states 1 to 9 points more of the valence edge, in one made the lowest empty state another band's, and moved the d states' centre up by up to 0.4 eV and the anion's p down by up to 0.6 in the five where those were compared, while another choice of orbitals often changes a share by 10 to 60% of itself."}, "notes": ["Our DFT code projects the states on free atoms' orbitals, made orthogonal by Löwdin's method, and our own script averages over energy, so counts and shares are approximate.", "A shell's centre is the mean energy of the middle 80% of its filled states, over all its element's atoms, and its marks are the means around their 10% and 90% points. Its count includes its share of the bonds, so a formally empty shell has one too.", "What a shell has below the lowest energy that is counted, as in the 2s bands of N, O and F, is left out, so its count can be short.", "Energies are from the valence-band top, and states are counted down to −12 eV. A shell may have gaps between its marks, so its centre is a mean and needn't be a level. Weight in a distant band can pull a mark far out, and the centre too.", "The U lowers the filled states of the shell that it acts on and raises the empty ones, so these figures depend on its size.", "The shares of the highest filled and the lowest empty state are means over any states that are degenerate with them. Those within 0.3 eV can differ, since a flatter band nearby can outweigh that state.", "The rest of the states lies in shells that aren't named, such as most elements' outer s, or in no orbital, as between the atoms. Most metals' empty p shells aren't projected on, so their neighbours' counts and shares take in part of that weight.", "The d shell of Y is wide enough to take in part of the neighbours' states, so its weight in the filled states can be too high.", "The remaining notes are on the crystal's structure and ground state.", "In our tests on oxides, the gap in r²SCAN with a U missed measured ones by 0.5 eV on average, and was about as often too wide as too narrow.", "r²SCAN+U can choose the wrong magnetic order, or give one to a crystal that really has none."], "values": {"filled_shells": {"Y 4d": {"electrons_per_atom": 1.2, "centre_eV": -3.4, "lower_mark_eV": -5.5, "upper_mark_eV": -1.2}, "Co 3d": {"electrons_per_atom": 7.1, "centre_eV": -2.48, "lower_mark_eV": -5.0, "upper_mark_eV": -0.7}, "Fe 3d": {"electrons_per_atom": 5.6, "centre_eV": -5.84, "lower_mark_eV": -7.1, "upper_mark_eV": -1.9}, "O 2p": {"electrons_per_atom": 5.0, "centre_eV": -2.97, "lower_mark_eV": -5.4, "upper_mark_eV": -1.0}}, "shares_within_0.3_eV_of_the_valence_band_top_percent": {"O 2p": 76, "Fe 3d": 16, "Co 3d": 4, "Y 4d": 1, "the rest": 3}, "shares_within_0.3_eV_of_the_conduction_band_bottom_percent": {"Fe 3d": 58, "Co 3d": 33, "O 2p": 4, "Y 4d": 2, "the rest": 3}, "shares_of_the_highest_filled_state_percent": {"O 2p": 79, "Fe 3d": 18, "the rest": 2}, "shares_of_the_lowest_empty_state_percent": {"Fe 3d": 54, "Co 3d": 38, "Y 4d": 4, "O 2p": 1, "the rest": 3}, "other_spins_edge_below_the_valence_band_top_eV": 0.34, "other_spins_edge_above_the_conduction_band_bottom_eV": 0.54, "top_and_bottom_have_opposite_spins": true}, "structure": {"cell": {"a": 9.249, "b": 5.297, "c": 5.357, "beta": 124.52}, "sites": [["Y", "4i", 0.2523, 0, 0.7722], ["Co", "2a", 0, 0, 0], ["Fe", "2d", 0, 0.5, 0.5], ["O", "4i", 0.2452, 0, 0.3504], ["O", "8j", 0.0604, 0.2468, 0.8158]], "relaxed_in": "r²SCAN+U (U = 2.3 eV on Co and 2.5 eV on Fe)", "starting_structure": "a calculated one from the Alexandria database"}, "ground_state": {"method": "r²SCAN+U", "program": "our DFT code", "energy_above_hull_meV_per_atom": 49, "magnetic_order": "ferromagnetic"}, "notes_on_the_results": {"notes": ["The remaining notes are on the crystal's structure and ground state.", "The crystal's relaxation began in space group R-3 with 10 atoms in the primitive cell, and didn't keep that symmetry.", "Another structure of this formula, one built by analogy with a form of Sm₂CoFeO₆, in space group P2_1/c, lies 33 meV per atom below the crystal."]}, "run_times": {"this_property": ["Our DFT code, r²SCAN+U single point with density of states (20 atoms, 100 k-points, 968-point k-mesh for the density of states, spin-polarised): 7.5 min on 16 vCPUs (Intel Xeon)."]}}